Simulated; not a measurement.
{"formula": "SrO2", "space_group": "C2/c", "property": "electronic permittivity and Born charges", "method": {"name": "HSE06 perturbation theory, with the ions held, on the structure from r²SCAN", "program": "dft", "known_error": "In our tests of HSE06 on 19 crystals without moments, the electronic permittivity was typically 2% from the measured one, and at worst 35% too low."}, "notes": ["The indices and the reflectance, at normal incidence, hold well below the gap and above the vibrations, and the polarisability is by Clausius and Mossotti's relation. A single permittivity is a mean over directions, and the single index and the reflectance follow from the mean electronic permittivity. The principal indices are listed lowest first, and the birefringence is their spread.", "Tensors have x along a and y in the plane of a and b, and a Born tensor is that of the atom at its site's listed position, with a row for each direction of the field.", "The structure's stability wasn't tested in HSE06.", "The remaining notes are on the crystal's structure and ground state.", "The gap in r²SCAN is typically 20 to 30% too narrow, by our tests."], "structure": {"cell": {"a": 7.45, "b": 3.738, "c": 7.242, "beta": 119.56}, "sites": [["Sr", "4e", 0, 0.1773, 0.25], ["O", "8f", 0.171, 0.3242, 0.0245]], "relaxed_in": "r²SCAN", "starting_structure": "a calculated one from the Open Quantum Materials Database"}, "values": {"electronic_permittivity": 2.96, "refractive_index": 1.72, "principal_refractive_indices": [1.675, 1.689, 1.793], "birefringence": 0.117, "reflectance_below_the_gap": 0.07, "electronic_polarisability_Å3_per_formula_unit": 4.14, "electronic_permittivity_tensor": [[3.21, 0, -0.04], [0, 2.85, 0], [-0.04, 0, 2.81]], "born_charges_e": [{"site": "Sr", "mean": 2.49, "tensor": [[2.42, 0, 0.05], [0, 2.5, 0], [0.12, 0, 2.55]]}, {"site": "O", "mean": -1.25, "tensor": [[-1.21, -0.14, -0.03], [-0.08, -1.25, -0.02], [-0.06, -0.03, -1.27]]}]}, "ground_state": {"method": "r²SCAN", "program": "dft", "energy_above_hull_meV_per_atom": 0, "magnetic_order": "none"}, "run_times": {"this_property": ["HSE06 single point (6 atoms, 30 k-points): 6 s on 16 vCPUs (AMD EPYC).", "HSE06 DFPT permittivity and Born charges with their ground state (6 atoms, 30 k-points, further k-points of its own for the field's response): 27 s on 16 vCPUs (AMD EPYC).", "Together these used 8.8 vCPU-minutes."]}}